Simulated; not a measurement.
{"formula": "Mg2ScNbO6", "space_group": "R3", "property": "large polarons", "method": {"name": "r²SCAN, by Fröhlich's model and Feynman's solution of it, from the band masses, the Born charges and the vibrations at Γ", "program": "dft", "known_error": "In our tests on six simple semiconductors and halides, the electrons' coupling lay within 20% of the value that follows from measurements in five (listed by Devreese, arXiv:cond-mat/0004497) and was half of it in CuCl (whose measured phonon we took from memory), and holes, edges of d or f bands and compounds of Pb, Bi or Po weren't tested."}, "notes": ["Masses are in electron masses, at the polar phonons' energy from each band edge, and α is the Fröhlich coupling. The model leaves out short-range forces, which can trap a carrier whatever its α.", "Here k is in the reciprocal vectors of the cell that is given.", "The remaining notes are on the crystal's structure and ground state.", "In a wide-gap oxide of Ti, V, Nb, Ta, Mo or W, the gap in r²SCAN is typically 0 to 15% below the measured edge of absorption, by our tests."], "values": {"electron_frohlich_coupling": null, "electron_polaron_binding_meV": null, "electron_polaron_mass_m_e": null, "hole_frohlich_coupling": 3.57, "hole_polaron_binding_meV": 324, "hole_polaron_mass_m_e": 5.0, "mean_longitudinal_polar_phonon_meV": 86}, "structure": {"cell": {"a": 5.201, "c": 14.048}, "sites": [["Mg", "3a", 0, 0, 0], ["Mg", "3a", 0, 0, 0.4969], ["Sc", "3a", 0, 0, 0.7118], ["Nb", "3a", 0, 0, 0.2074], ["O", "9b", 0.0324, 0.3447, 0.2696], ["O", "9b", 0.0401, 0.6702, 0.7735]], "relaxed_in": "r²SCAN", "starting_structure": "a calculated one from the Alexandria database"}, "ground_state": {"method": "r²SCAN", "program": "dft", "energy_above_hull_meV_per_atom": 21, "magnetic_order": "none"}, "notes_on_the_results": {"notes": ["ε∞ is 4.20 and ε₀ is 19.5, and 1/ε∞ − 1/ε₀, as a mean over directions, is 0.187. The longitudinal polar modes that screen most lie between 54 and 98 meV.", "Electrons, at a point near k = (0.4, 0.24, 0): the conductivity mass is 3.0, and α uses ⟨√m⟩² = 4.4. Summed over the polar modes, α is 4.99, and with a mean phonon of 86 meV the length √(ħ/2mω) is 3.2 Å. The polaron is bound by 462 meV, and its mass is 40. With the band's anisotropy, the coupling is taken to add to the polaron's mass as α = 6.91 would in a round band. By direction and band, the masses run from about 1.3 to 13 or more, so one mass stands for them only roughly. The polaron's mass is unsure, since at so strong a coupling it rises steeply with any error in α, and the carrier may trap itself. None of these numbers for the electrons counts as a value, since in r²SCAN another valley at a point near k = (0.3, 0.11, 0.46), or a flat stretch of the band, lies within 0.05 eV of their edge, and the model leaves that out.", "Holes, at a point near k = (0, 0, 0.59): the conductivity mass is 2.2, and α uses ⟨√m⟩² = 2.3. Summed over the polar modes, α is 3.57, and with a mean phonon of 86 meV the length √(ħ/2mω) is 4.4 Å. The polaron is bound by 324 meV, and its mass is 5.0. So heavy a carrier, with so short a length, may really be a small polaron, which this model doesn't describe. Another valley at a point near k = (0.36, 0.19, 0.37), 0.08 eV further from the gap, is left out."]}, "run_times": {"this_property": ["r²SCAN DFPT Γ-point phonons, permittivity and Born charges with their ground state (10 atoms, 98 k-points, further k-points of its own for the field's response): 10 s on 16 vCPUs (AMD EPYC).", "r²SCAN single point with band energies (10 atoms, 98 k-points, bands at 393 k-points): 9 s on 16 vCPUs (AMD EPYC).", "r²SCAN single point with band energies, 8 runs (10 atoms, 98 k-points): from 4 s (bands at 15 k-points) to 11 s (bands at 134 k-points) on 4 vCPUs (AMD EPYC), summing to 51 s.", "Together these used 8.5 vCPU-minutes."]}}